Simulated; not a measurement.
{"formula": "NbAuZn", "space_group": "I4mm", "property": "optical response and colour of a metal", "method": {"name": "r²SCAN", "program": "dft", "known_error": "In our tests on 21 metals, its reflectance near 633 nm missed the measured one by 4 percentage points in the median, but by 19 to 28 in copper, TiN and AuAl₂, and in an earlier test by 38 in VN."}, "notes": ["The spectrum is that of independent particles, without local fields or spin–orbit coupling. The free electrons' damping isn't calculated, but taken as 0.1 eV. The transitions between bands are smeared by 0.1 eV, and their lifetimes, which would smooth peaks and dips, are left out.", "A reflectance is a flat surface's at normal incidence, and the colour is that of its mirror reflection in daylight. They and ε are means over polarisations. The film is free-standing and has that mean ε, and the sunlight is AM1.5G. The sphere is far smaller than the wavelength, and a value for a range is a mean over photon energy. The dip is the lowest clear local minimum from 390 to 750 nm, and its place is only rough.", "r²SCAN puts the filled d bands of Au too high, so any transitions from them begin too low, in a true metal by some tenths of an eV.", "The lowest plasmon is taken as the first energy at which ε₁ rises through zero with an ε₂ under 2, or under 5 if that zero is sharp. The strongest peak of energy loss can lie far higher. Over 8 eV ε₁ often grazes zero, so the plasmon can be many eV wide, and another zero could have counted. Its energy hasn't been tested against measurement."], "structure": {"cell": {"a": 2.921, "c": 11.415}, "sites": [["Nb", "2a", 0, 0, 0], ["Au", "2a", 0, 0, 0.3189], ["Zn", "2a", 0, 0, 0.6625]], "relaxed_in": "r²SCAN", "starting_structure": "a calculated one from the Alexandria database"}, "values": {"unscreened_plasma_energy_of_free_electrons_eV": 5.3, "least_unscreened_plasma_energy_over_polarisations_eV": 4.34, "polarisation_of_plasmon_and_onset": "across c", "lowest_plasmon_eV": 14.04, "interband_onset_eV": null, "reflectance_percent": {"450 nm": 51, "550 nm": 51, "633 nm": 53, "650 nm": 53}, "permittivity_at_633_nm": {"ε1": -0.71, "ε2": 18}, "dip_in_reflectance": {"wavelength_nm": 470, "reflectance_percent": 48}, "interband_ε2": {"0.5 eV": 23, "0.75 eV": 58, "1 eV": 48, "1.25 eV": 28, "1.5 eV": 22, "2 eV": 18, "3 eV": 14, "5 eV": 13}, "plasmonic_quality_−ε1/ε2_at_633_nm": 0.04, "colour_CIELAB": {"L*": 77, "a*": 2, "b*": 1, "C*": 2}, "sunlight_absorbed_by_an_opaque_piece_percent": 40, "daylight_through_a_10_nm_film_percent": 26, "width_of_hyperbolic_range_eV": 0.0, "absorption_of_a_small_sphere_in_water_um2_per_um3": {"400 to 700 nm": 15, "700 to 1350 nm": 5.3}, "mean_interband_ε2_from_800_to_2500_nm": 40}, "ground_state": {"method": "r²SCAN", "program": "dft", "energy_above_hull_meV_per_atom": 22, "magnetic_order": "none"}, "notes_on_the_results": {"notes": ["The free electrons' plasma energy is 5.30 eV (5.7 across c and 4.3 along c). The plasmon is given for light polarised across c, where the crystal conducts best. That polarisation's ε₁ first rises through zero at 2.51 eV, but with an ε₂ of 16 that is too damped to count as a plasmon. The lowest zero that is sharp, or has little loss, is the plasmon at 14.04 eV.", "Up to 8 eV, the mean ε₂ of the transitions between bands has local peaks of 63 at 0.8 eV and 13 at 4.5 eV. For light polarised across c, the ε₂ of the transitions between bands is already over 1 at 0.3 eV, the lowest energy that is looked at, so no onset is given. A clear window, in which it stays under 1 just above the plasmon, is looked for only where the plasmon lies under 5 eV.", "At 633 nm, by axis, ε is −2.6 + 19i across c and 3.0 + 18i along c. Depending on the polarisation, it reflects 55% across c and 49% along c, a contrast of 6 points.", "The absorption of a small sphere of it in water has no strong, clear peak between 0.5 and 5 eV, but rises to 40 μm² per μm³ by 5 eV. The sphere's plasmon needs ε₁ near −3.5 and a small ε₂.", "From 1.71 eV to 2.51 eV, ε₁ is negative for one polarisation and positive for another, and that is the widest of several such stretches. But to count as hyperbolic it has to be larger in size than ε₂ in both, and no such range is 0.05 eV wide. Within that stretch it comes nearest at 1.87 eV, where ε is −3.3 + 19i across c and 3.0 + 17i along c."]}, "run_times": {"this_property": ["r²SCAN single point with independent-particle optics (3 atoms, 1,125 k-points, 44 bands, k·p interpolation between the k-points): 25 s on 4 vCPUs (AMD EPYC)."]}}